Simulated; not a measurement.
{"material": "amorphous Hf₀.₈Ta₀.₂O₁.₂₈N₀.₅₅ on 4H-SiC", "family": "amorphous insulators on GaN and silicon carbide", "design": {"channel": "4H-SiC", "host": "Hf", "guest": "Ta", "share": 0.2, "nitrogen": 0.3}, "what": "one periodic stack of partly crystallised Hf₀.₈Ta₀.₂O₁.₂₈N₀.₅₅ and 4H-SiC(0001), with two interfaces", "formula": "Hf28Ta7C120H24N23O51Si120", "method": "Quenched from the melt with the learned potential PET-MAD, and partly relaxed in r²SCAN with the channel's inner planes held. The barriers use this stack's line-up, HSE06 edges for the channel, and dielectric-dependent PBE0 edges for the vibrating glass. The channel is two mirrored halves, whose backs are capped with hydrogen and face each other across a gap.", "check_against_measurements": {"summary": "Barriers for holes were compared with 18 photoemission values from three groups, mostly of simple oxides on GaN. A change of insulator within one group's values was 0.63 eV off, against 1.03 eV for predicting no change, but among the metal oxides alone it was hardly better than predicting no change. Barriers for electrons failed the same check (1.6 eV off, no better than no change), and oxynitrides, the interface's own dipole and the other properties are unchecked.", "properties": {"barrier for holes": {"bar": "missed, with an error in a change of 0.63 eV, where 0.5 was allowed and predicting no change gives 1.03", "least_change_taken_as_resolved": "0.65 eV"}}, "failed": {"barrier for electrons": "an error in a change of 1.63 eV, against a bar of 0.50 and 1.60 for predicting no change"}}, "known_limit": "Against 12 measured cases on GaN and SiC, ten of this method's conduction edges were within about 0.8 eV, as often high as low. MgO's was about 3 eV too low, and that of an oxide of Al and Ti 1.5 eV too high. So a change in the barrier for electrons between insulators was no better than predicting none.", "caveats": ["By our own rule, a cell is partly crystallised if its cations' strongest Bragg peak is over half a perfect crystal's. Glassy ones have 0.15 to 0.4 of it, and some lie between.", "The hybrid's gaps of these glasses can miss those of real films by about 2 eV either way. Silica's is 9.9 eV against a measured 8.9 (Afanas'ev and Stesmans, 2000), and MgO's barriers on GaN are 2.3 eV for holes and 0.1 for electrons, against a measured 1.2 and 2.8 (Supardan and colleagues, 2019)."], "against_photoemission": "This very pair wasn't compared. In the check's HfO₂ on 4H-SiC, the insulator's conduction edge over the channel's valence edge is 0.23 eV above one group's measured value, and the barrier for holes is 0.57 eV above one group's measured value. Nitrogen moves the valence edge, and this design may miss by another amount.", "quench_ps": 13.8, "partly_crystallised": true, "strongest_bragg_peak_of_the_cations": 0.521, "barriers_ev": {"electrons": -0.255, "holes": 1.23}, "r2scan_gap_at_one_k_point_ev": 2.14, "largest_force_left_ev_angstrom": 0.073, "structure_from_learned_potential": {"lattice_angstrom": [[9.228, 5.328, 0.0], [-9.228, 5.328, 0.0], [0.0, 0.0, 43.762]], "sites_fractional": [["Si", 0.0012, 0.5048, 0.6265], ["Si", 0.1705, 0.8416, 0.6266], ["Si", 0.0047, 0.0072, 0.626], ["Si", 0.1689, 0.3393, 0.6275], ["Si", 0.3341, 0.6722, 0.6261], ["Si", 0.338, 0.1722, 0.6262], ["Si", 0.5059, 0.5091, 0.6264], ["Si", 0.6718, 0.8399, 0.6255], ["Si", 0.5043, 0.0062, 0.6256], ["Si", 0.6685, 0.3391, 0.6259], ["Si", 0.8379, 0.6746, 0.6257], ["Si", 0.8368, 0.1732, 0.6264], ["C", 0.1676, 0.672, 0.6126], ["C", 0.336, 0.0043, 0.6114], ["C", 0.1707, 0.1736, 0.6124], ["C", 0.3365, 0.5058, 0.6125], ["C", 0.5021, 0.837, 0.6122], ["C", 0.5023, 0.3404, 0.612], ["C", 0.6713, 0.6722, 0.6115], ["C", 0.8374, 0.0069, 0.6119], ["C", 0.6702, 0.1724, 0.6118], ["C", 0.837, 0.5067, 0.6119], ["C", 0.0036, 0.8393, 0.6119], ["C", 0.0032, 0.3399, 0.6121], ["Si", 0.1666, 0.6674, 0.5689], ["Si", 0.3334, 0.0005, 0.5686], ["Si", 0.1673, 0.168, 0.5691], ["Si", 0.3337, 0.5007, 0.569], ["Si", 0.5001, 0.8336, 0.5688], ["Si", 0.5002, 0.3346, 0.5689], ["Si", 0.6674, 0.6671, 0.5685], ["Si", 0.8341, 0.0014, 0.5688], ["Si", 0.6673, 0.1677, 0.5688], ["Si", 0.8341, 0.5011, 0.5687], ["Si", 0.0007, 0.8342, 0.5687], ["Si", 0.0005, 0.3345, 0.5689], ["C", 0.1667, 0.5, 0.5544], ["C", 0.3333, 0.8333, 0.5544], ["C", 0.1667, 1.0, 0.5544], ["C", 0.3333, 0.3333, 0.5544], ["C", 0.5, 0.6667, 0.5544], ["C", 0.5, 0.1667, 0.5544], ["C", 0.6667, 0.5, 0.5544], ["C", 0.8333, 0.8333, 0.5544], ["C", 0.6667, 1.0, 0.5544], ["C", 0.8333, 0.3333, 0.5544], ["C", 0.0, 0.6667, 0.5544], ["C", 0.0, 0.1667, 0.5544], ["Si", 0.1667, 0.5, 0.5111], ["Si", 0.3333, 0.8333, 0.5111], ["Si", 0.1667, 1.0, 0.5111], ["Si", 0.3333, 0.3333, 0.5111], ["Si", 0.5, 0.6667, 0.5111], ["Si", 0.5, 0.1667, 0.5111], ["Si", 0.6667, 0.5, 0.5111], ["Si", 0.8333, 0.8333, 0.5111], ["Si", 0.6667, 1.0, 0.5111], ["Si", 0.8333, 0.3333, 0.5111], ["Si", 0.0, 0.6667, 0.5111], ["Si", 0.0, 0.1667, 0.5111], ["C", 0.1667, 0.6667, 0.4967], ["C", 0.3333, 0.0, 0.4967], ["C", 0.1667, 0.1667, 0.4967], ["C", 0.3333, 0.5, 0.4967], ["C", 0.5, 0.8333, 0.4967], ["C", 0.5, 0.3333, 0.4967], ["C", 0.6667, 0.6667, 0.4967], ["C", 0.8333, 0.0, 0.4967], ["C", 0.6667, 0.1667, 0.4967], ["C", 0.8333, 0.5, 0.4967], ["C", 0.0, 0.8333, 0.4967], ["C", 0.0, 0.3333, 0.4967], ["Si", 0.1667, 0.6667, 0.4536], ["Si", 0.3333, 0.0, 0.4536], ["Si", 0.1667, 0.1667, 0.4536], ["Si", 0.3333, 0.5, 0.4536], ["Si", 0.5, 0.8333, 0.4536], ["Si", 0.5, 0.3333, 0.4536], ["Si", 0.6667, 0.6667, 0.4536], ["Si", 0.8333, 0.0, 0.4536], ["Si", 0.6667, 0.1667, 0.4536], ["Si", 0.8333, 0.5, 0.4536], ["Si", 0.0, 0.8333, 0.4536], ["Si", 0.0, 0.3333, 0.4536], ["C", 1.0, 0.5, 0.4393], ["C", 0.1667, 0.8333, 0.4393], ["C", 0.0, 0.0, 0.4393], ["C", 0.1667, 0.3333, 0.4393], ["C", 0.3333, 0.6667, 0.4393], ["C", 0.3333, 0.1667, 0.4393], ["C", 0.5, 0.5, 0.4393], ["C", 0.6667, 0.8333, 0.4393], ["C", 0.5, 1.0, 0.4393], ["C", 0.6667, 0.3333, 0.4393], ["C", 0.8333, 0.6667, 0.4393], ["C", 0.8333, 0.1667, 0.4393], ["Si", 1.0, 0.5, 0.3961], ["Si", 0.1667, 0.8333, 0.3961], ["Si", 0.0, 0.0, 0.3961], ["Si", 0.1667, 0.3333, 0.3961], ["Si", 0.3333, 0.6667, 0.3961], ["Si", 0.3333, 0.1667, 0.3961], ["Si", 0.5, 0.5, 0.3961], ["Si", 0.6667, 0.8333, 0.3961], ["Si", 0.5, 1.0, 0.3961], ["Si", 0.6667, 0.3333, 0.3961], ["Si", 0.8333, 0.6667, 0.3961], ["Si", 0.8333, 0.1667, 0.3961], ["C", 0.1667, 0.6667, 0.3817], ["C", 0.3333, 0.0, 0.3817], ["C", 0.1667, 0.1667, 0.3817], ["C", 0.3333, 0.5, 0.3817], ["C", 0.5, 0.8333, 0.3817], ["C", 0.5, 0.3333, 0.3817], ["C", 0.6667, 0.6667, 0.3817], ["C", 0.8333, 0.0, 0.3817], ["C", 0.6667, 0.1667, 0.3817], ["C", 0.8333, 0.5, 0.3817], ["C", 0.0, 0.8333, 0.3817], ["C", 0.0, 0.3333, 0.3817], ["H", 0.1667, 0.6667, 0.3572], ["H", 0.3333, 0.0, 0.3572], ["H", 0.1667, 0.1667, 0.3572], ["H", 0.3333, 0.5, 0.3572], ["H", 0.5, 0.8333, 0.3572], ["H", 0.5, 0.3333, 0.3572], ["H", 0.6667, 0.6667, 0.3572], ["H", 0.8333, 0.0, 0.3572], ["H", 0.6667, 0.1667, 0.3572], ["H", 0.8333, 0.5, 0.3572], ["H", 0.0, 0.8333, 0.3572], ["H", 0.0, 0.3333, 0.3572], ["Si", 0.0022, 0.506, 0.9983], ["Si", 0.1674, 0.8382, 0.0002], ["Si", 0.9977, 0.0008, 0.998], ["Si", 0.1661, 0.3374, 0.0008], ["Si", 0.3327, 0.6711, 0.9996], ["Si", 0.3292, 0.1679, 0.0006], ["Si", 0.4992, 0.5016, 0.9991], ["Si", 0.6677, 0.8364, 0.9996], ["Si", 0.4988, 0.0027, 0.0015], ["Si", 0.664, 0.3303, 0.9989], ["Si", 0.8315, 0.6676, 0.9988], ["Si", 0.8364, 0.17, 0.9981], ["C", 0.1676, 0.6706, 0.0143], ["C", 0.3329, 0.0031, 0.0151], ["C", 0.1631, 0.1673, 0.0143], ["C", 0.3355, 0.505, 0.0139], ["C", 0.5005, 0.8353, 0.0138], ["C", 0.4992, 0.3355, 0.0137], ["C", 0.6658, 0.6681, 0.0134], ["C", 0.8328, 0.0018, 0.0137], ["C", 0.668, 0.1678, 0.014], ["C", 0.8315, 0.5007, 0.0127], ["C", 0.9977, 0.834, 0.0133], ["C", 0.9991, 0.3378, 0.014], ["Si", 0.1668, 0.667, 0.0574], ["Si", 0.3331, 0.0005, 0.0579], ["Si", 0.1654, 0.1662, 0.0573], ["Si", 0.334, 0.501, 0.0573], ["Si", 0.5002, 0.8335, 0.0575], ["Si", 0.5, 0.334, 0.0572], ["Si", 0.6667, 0.6668, 0.0572], ["Si", 0.8335, 0.0006, 0.057], ["Si", 0.6674, 0.1672, 0.0573], ["Si", 0.8332, 0.5001, 0.0568], ["Si", 0.9992, 0.8333, 0.057], ["Si", 0.9994, 0.3341, 0.0571], ["C", 0.1667, 0.5, 0.0718], ["C", 0.3333, 0.8333, 0.0718], ["C", 0.1667, 1.0, 0.0718], ["C", 0.3333, 0.3333, 0.0718], ["C", 0.5, 0.6667, 0.0718], ["C", 0.5, 0.1667, 0.0718], ["C", 0.6667, 0.5, 0.0718], ["C", 0.8333, 0.8333, 0.0718], ["C", 0.6667, 1.0, 0.0718], ["C", 0.8333, 0.3333, 0.0718], ["C", 0.0, 0.6667, 0.0718], ["C", 0.0, 0.1667, 0.0718], ["Si", 0.1667, 0.5, 0.1151], ["Si", 0.3333, 0.8333, 0.1151], ["Si", 0.1667, 1.0, 0.1151], ["Si", 0.3333, 0.3333, 0.1151], ["Si", 0.5, 0.6667, 0.1151], ["Si", 0.5, 0.1667, 0.1151], ["Si", 0.6667, 0.5, 0.1151], ["Si", 0.8333, 0.8333, 0.1151], ["Si", 0.6667, 1.0, 0.1151], ["Si", 0.8333, 0.3333, 0.1151], ["Si", 0.0, 0.6667, 0.1151], ["Si", 0.0, 0.1667, 0.1151], ["C", 0.1667, 0.6667, 0.1295], ["C", 0.3333, 0.0, 0.1295], ["C", 0.1667, 0.1667, 0.1295], ["C", 0.3333, 0.5, 0.1295], ["C", 0.5, 0.8333, 0.1295], ["C", 0.5, 0.3333, 0.1295], ["C", 0.6667, 0.6667, 0.1295], ["C", 0.8333, 0.0, 0.1295], ["C", 0.6667, 0.1667, 0.1295], ["C", 0.8333, 0.5, 0.1295], ["C", 0.0, 0.8333, 0.1295], ["C", 0.0, 0.3333, 0.1295], ["Si", 0.1667, 0.6667, 0.1726], ["Si", 0.3333, 0.0, 0.1726], ["Si", 0.1667, 0.1667, 0.1726], ["Si", 0.3333, 0.5, 0.1726], ["Si", 0.5, 0.8333, 0.1726], ["Si", 0.5, 0.3333, 0.1726], ["Si", 0.6667, 0.6667, 0.1726], ["Si", 0.8333, 0.0, 0.1726], ["Si", 0.6667, 0.1667, 0.1726], ["Si", 0.8333, 0.5, 0.1726], ["Si", 0.0, 0.8333, 0.1726], ["Si", 0.0, 0.3333, 0.1726], ["C", 1.0, 0.5, 0.1869], ["C", 0.1667, 0.8333, 0.1869], ["C", 0.0, 0.0, 0.1869], ["C", 0.1667, 0.3333, 0.1869], ["C", 0.3333, 0.6667, 0.1869], ["C", 0.3333, 0.1667, 0.1869], ["C", 0.5, 0.5, 0.1869], ["C", 0.6667, 0.8333, 0.1869], ["C", 0.5, 1.0, 0.1869], ["C", 0.6667, 0.3333, 0.1869], ["C", 0.8333, 0.6667, 0.1869], ["C", 0.8333, 0.1667, 0.1869], ["Si", 1.0, 0.5, 0.2301], ["Si", 0.1667, 0.8333, 0.2301], ["Si", 0.0, 0.0, 0.2301], ["Si", 0.1667, 0.3333, 0.2301], ["Si", 0.3333, 0.6667, 0.2301], ["Si", 0.3333, 0.1667, 0.2301], ["Si", 0.5, 0.5, 0.2301], ["Si", 0.6667, 0.8333, 0.2301], ["Si", 0.5, 1.0, 0.2301], ["Si", 0.6667, 0.3333, 0.2301], ["Si", 0.8333, 0.6667, 0.2301], ["Si", 0.8333, 0.1667, 0.2301], ["C", 0.1667, 0.6667, 0.2446], ["C", 0.3333, 0.0, 0.2446], ["C", 0.1667, 0.1667, 0.2446], ["C", 0.3333, 0.5, 0.2446], ["C", 0.5, 0.8333, 0.2446], ["C", 0.5, 0.3333, 0.2446], ["C", 0.6667, 0.6667, 0.2446], ["C", 0.8333, 0.0, 0.2446], ["C", 0.6667, 0.1667, 0.2446], ["C", 0.8333, 0.5, 0.2446], ["C", 0.0, 0.8333, 0.2446], ["C", 0.0, 0.3333, 0.2446], ["H", 0.1667, 0.6667, 0.269], ["H", 0.3333, 0.0, 0.269], ["H", 0.1667, 0.1667, 0.269], ["H", 0.3333, 0.5, 0.269], ["H", 0.5, 0.8333, 0.269], ["H", 0.5, 0.3333, 0.269], ["H", 0.6667, 0.6667, 0.269], ["H", 0.8333, 0.0, 0.269], ["H", 0.6667, 0.1667, 0.269], ["H", 0.8333, 0.5, 0.269], ["H", 0.0, 0.8333, 0.269], ["H", 0.0, 0.3333, 0.269], ["N", 0.3379, 0.3998, 0.7306], ["Ta", 0.1121, 0.9065, 0.8697], ["O", 0.2195, 0.5612, 0.8406], ["Hf", 0.3438, 0.5008, 0.6914], ["O", 0.8132, 0.4548, 0.9114], ["Hf", 0.4047, 0.0613, 0.6929], ["N", 0.8498, 0.1755, 0.959], ["O", 0.9989, 0.2199, 0.7326], ["N", 0.6519, 0.3187, 0.9591], ["O", 0.1694, 0.5424, 0.9095], ["O", 0.3497, 0.1672, 0.6629], ["O", 0.9216, 0.7339, 0.8428], ["Ta", 0.8545, 0.0274, 0.7476], ["O", 0.5473, 0.1287, 0.8366], ["N", 0.6786, 0.3612, 0.6643], ["N", 0.9259, 0.2276, 0.898], ["Hf", 0.5988, 0.7057, 0.8744], ["Hf", 0.9953, 0.3179, 0.693], ["N", 0.2419, 0.8863, 0.8377], ["N", 0.5232, 0.2092, 0.7274], ["O", 0.1733, 0.8444, 0.963], ["O", 0.3882, 0.6621, 0.7761], ["N", 0.9854, 0.9938, 0.9586], ["O", 0.3334, 0.2202, 0.8334], ["O", 0.6609, 0.6355, 0.8018], ["O", 0.0163, 0.6836, 0.7169], ["O", 0.0382, 0.9962, 0.8402], ["O", 0.2243, 0.0641, 0.7173], ["Hf", 0.0965, 0.413, 0.8724], ["O", 0.3355, 0.6797, 0.9609], ["O", 0.5126, 0.5329, 0.6644], ["N", 0.6881, 0.0607, 0.7328], ["O", 0.1736, 0.5254, 0.7157], ["O", 0.7141, 0.9073, 0.9013], ["Hf", 0.2863, 0.7293, 0.8146], ["O", 0.1253, 0.5987, 0.7784], ["O", 0.8557, 0.3826, 0.7191], ["O", 0.5021, 0.5023, 0.9599], ["Ta", 0.8074, 0.4995, 0.6896], ["N", 0.9468, 0.0312, 0.7858], ["Hf", 0.3592, 0.2341, 0.7478], ["Ta", 0.6512, 0.4705, 0.934], ["O", 0.8429, 0.6807, 0.6647], ["O", 0.231, 0.0823, 0.7797], ["N", 0.723, 0.6444, 0.8989], ["O", 0.9952, 0.5067, 0.6657], ["Ta", 0.2009, 0.7152, 0.6945], ["O", 0.474, 0.8316, 0.845], ["Hf", 0.8928, 0.0654, 0.8678], ["Ta", 0.6958, 0.2359, 0.7472], ["Hf", 0.3522, 0.2852, 0.8782], ["O", 0.4936, 0.0009, 0.9636], ["O", 0.0144, 0.5309, 0.9614], ["Ta", 0.9595, 0.5925, 0.7614], ["O", 0.5036, 0.2836, 0.7855], ["O", 0.7849, 0.1347, 0.8398], ["N", 0.505, 0.3284, 0.9094], ["Hf", 0.1324, 0.1658, 0.8094], ["O", 0.4703, 0.6782, 0.9087], ["N", 0.1733, 0.3477, 0.9623], ["N", 0.8126, 0.4224, 0.7786], ["N", 0.1691, 0.3504, 0.6667], ["Hf", 0.5177, 0.443, 0.8148], ["O", 0.738, 0.8689, 0.841], ["O", 0.9209, 0.4378, 0.8528], ["O", 0.7064, 0.5573, 0.7156], ["O", 0.9531, 0.7446, 0.7785], ["Hf", 0.8535, 0.8175, 0.8084], ["O", 0.0664, 0.2467, 0.8436], ["Hf", 0.6872, 0.7255, 0.6971], ["O", 0.3184, 0.6683, 0.6645], ["O", 0.8518, 0.1858, 0.6637], ["Hf", 0.0485, 0.9107, 0.6976], ["Hf", 0.4985, 0.8534, 0.7479], ["O", 0.0144, 0.0027, 0.6631], ["Hf", 0.1488, 0.6978, 0.9321], ["N", 0.2185, 0.33, 0.9005], ["Hf", 0.3772, 0.0659, 0.807], ["Hf", 0.4272, 0.1155, 0.9319], ["Hf", 0.5337, 0.8826, 0.9305], ["Hf", 0.8388, 0.5675, 0.8721], ["O", 0.0389, 0.7321, 0.8953], ["N", 0.3441, 0.8519, 0.9107], ["N", 0.344, 0.8587, 0.7179], ["Hf", 0.0316, 0.1843, 0.9358], ["O", 0.5094, 0.705, 0.7162], ["O", 0.9792, 0.9644, 0.8963], ["O", 0.6657, 0.8332, 0.9609], ["O", 0.4679, 0.4999, 0.8557], ["O", 0.8125, 0.6648, 0.9599], ["Hf", 0.6331, 0.9712, 0.8142], ["Hf", 0.83, 0.837, 0.9317], ["O", 0.2823, 0.3649, 0.7913], ["O", 0.5092, 0.0133, 0.6625], ["Hf", 0.758, 0.3079, 0.8233], ["O", 0.6821, 0.8375, 0.6621], ["N", 0.2874, 0.0604, 0.8894], ["Hf", 0.2428, 0.4774, 0.7599], ["N", 0.1746, 0.8444, 0.667], ["N", 0.8639, 0.8892, 0.7204], ["O", 0.3261, 0.1604, 0.9635], ["O", 0.6741, 0.4301, 0.8406], ["Hf", 0.3139, 0.495, 0.9328], ["O", 0.704, 0.1588, 0.7878], ["Hf", 0.4291, 0.9714, 0.8729], ["N", 0.5931, 0.092, 0.9062], ["O", 0.6754, 0.8853, 0.7758], ["N", 0.4329, 0.9245, 0.7872], ["Hf", 0.7796, 0.2539, 0.9256]]}, "structure_after_r2scan": {"lattice_angstrom": [[9.228, 5.328, 0.0], [-9.228, 5.328, 0.0], [0.0, 0.0, 43.762]], "sites_fractional": [["Si", 0.9994, 0.4998, 0.6264], ["Si", 0.17, 0.8375, 0.6269], ["Si", 0.003, 0.0023, 0.6262], ["Si", 0.1664, 0.3332, 0.6276], ["Si", 0.3331, 0.6675, 0.6263], ["Si", 0.3367, 0.1679, 0.6265], ["Si", 0.5042, 0.5044, 0.6263], ["Si", 0.6702, 0.8355, 0.6261], ["Si", 0.5035, 0.002, 0.6257], ["Si", 0.6664, 0.3341, 0.6262], ["Si", 0.8367, 0.6706, 0.6257], ["Si", 0.8344, 0.1681, 0.6265], ["C", 0.1665, 0.6678, 0.6128], ["C", 0.3354, 0.001, 0.6116], ["C", 0.1691, 0.1687, 0.6125], ["C", 0.3348, 0.5013, 0.6128], ["C", 0.5011, 0.8331, 0.6124], ["C", 0.501, 0.3364, 0.6121], ["C", 0.67, 0.6685, 0.6118], ["C", 0.8359, 0.0026, 0.6122], ["C", 0.6689, 0.1685, 0.6118], ["C", 0.8354, 0.5028, 0.6121], ["C", 0.0027, 0.8354, 0.6121], ["C", 0.0013, 0.3352, 0.6122], ["Si", 0.1664, 0.6668, 0.569], ["Si", 0.3333, 0.9999, 0.5687], ["Si", 0.1671, 0.1672, 0.5691], ["Si", 0.3334, 0.4999, 0.5691], ["Si", 0.5, 0.833, 0.5689], ["Si", 0.4999, 0.3338, 0.5689], ["Si", 0.6672, 0.6666, 0.5686], ["Si", 0.8338, 0.0006, 0.5689], ["Si", 0.6671, 0.167, 0.5688], ["Si", 0.8338, 0.5005, 0.5687], ["Si", 0.0006, 0.8336, 0.5688], ["Si", 0.0002, 0.3337, 0.5689], ["C", 0.1667, 0.5, 0.5544], ["C", 0.3333, 0.8333, 0.5544], ["C", 0.1667, 1.0, 0.5544], ["C", 0.3333, 0.3333, 0.5544], ["C", 0.5, 0.6667, 0.5544], ["C", 0.5, 0.1667, 0.5544], ["C", 0.6667, 0.5, 0.5544], ["C", 0.8333, 0.8333, 0.5544], ["C", 0.6667, 1.0, 0.5544], ["C", 0.8333, 0.3333, 0.5544], ["C", 0.0, 0.6667, 0.5544], ["C", 0.0, 0.1667, 0.5544], ["Si", 0.1667, 0.5, 0.5111], ["Si", 0.3333, 0.8333, 0.5111], ["Si", 0.1667, 1.0, 0.5111], ["Si", 0.3333, 0.3333, 0.5111], ["Si", 0.5, 0.6667, 0.5111], ["Si", 0.5, 0.1667, 0.5111], ["Si", 0.6667, 0.5, 0.5111], ["Si", 0.8333, 0.8333, 0.5111], ["Si", 0.6667, 1.0, 0.5111], ["Si", 0.8333, 0.3333, 0.5111], ["Si", 0.0, 0.6667, 0.5111], ["Si", 0.0, 0.1667, 0.5111], ["C", 0.1667, 0.6667, 0.4967], ["C", 0.3333, 0.0, 0.4967], ["C", 0.1667, 0.1667, 0.4967], ["C", 0.3333, 0.5, 0.4967], ["C", 0.5, 0.8333, 0.4967], ["C", 0.5, 0.3333, 0.4967], ["C", 0.6667, 0.6667, 0.4967], ["C", 0.8333, 0.0, 0.4967], ["C", 0.6667, 0.1667, 0.4967], ["C", 0.8333, 0.5, 0.4967], ["C", 0.0, 0.8333, 0.4967], ["C", 0.0, 0.3333, 0.4967], ["Si", 0.1667, 0.6667, 0.4536], ["Si", 0.3333, 0.0, 0.4536], ["Si", 0.1667, 0.1667, 0.4536], ["Si", 0.3333, 0.5, 0.4536], ["Si", 0.5, 0.8333, 0.4536], ["Si", 0.5, 0.3333, 0.4536], ["Si", 0.6667, 0.6667, 0.4536], ["Si", 0.8333, 0.0, 0.4536], ["Si", 0.6667, 0.1667, 0.4536], ["Si", 0.8333, 0.5, 0.4536], ["Si", 0.0, 0.8333, 0.4536], ["Si", 0.0, 0.3333, 0.4536], ["C", 1.0, 0.5, 0.4393], ["C", 0.1667, 0.8333, 0.4393], ["C", 0.0, 0.0, 0.4393], ["C", 0.1667, 0.3333, 0.4393], ["C", 0.3333, 0.6667, 0.4393], ["C", 0.3333, 0.1667, 0.4393], ["C", 0.5, 0.5, 0.4393], ["C", 0.6667, 0.8333, 0.4393], ["C", 0.5, 1.0, 0.4393], ["C", 0.6667, 0.3333, 0.4393], ["C", 0.8333, 0.6667, 0.4393], ["C", 0.8333, 0.1667, 0.4393], ["Si", 1.0, 0.5, 0.3961], ["Si", 0.1667, 0.8333, 0.3961], ["Si", 0.0, 0.0, 0.3961], ["Si", 0.1667, 0.3333, 0.3961], ["Si", 0.3333, 0.6667, 0.3961], ["Si", 0.3333, 0.1667, 0.3961], ["Si", 0.5, 0.5, 0.3961], ["Si", 0.6667, 0.8333, 0.3961], ["Si", 0.5, 1.0, 0.3961], ["Si", 0.6667, 0.3333, 0.3961], ["Si", 0.8333, 0.6667, 0.3961], ["Si", 0.8333, 0.1667, 0.3961], ["C", 0.1667, 0.6667, 0.3817], ["C", 0.3333, 0.0, 0.3817], ["C", 0.1667, 0.1667, 0.3817], ["C", 0.3333, 0.5, 0.3817], ["C", 0.5, 0.8333, 0.3817], ["C", 0.5, 0.3333, 0.3817], ["C", 0.6667, 0.6667, 0.3817], ["C", 0.8333, 0.0, 0.3817], ["C", 0.6667, 0.1667, 0.3817], ["C", 0.8333, 0.5, 0.3817], ["C", 0.0, 0.8333, 0.3817], ["C", 0.0, 0.3333, 0.3817], ["H", 0.1667, 0.6667, 0.3572], ["H", 0.3333, 0.0, 0.3572], ["H", 0.1667, 0.1667, 0.3572], ["H", 0.3333, 0.5, 0.3572], ["H", 0.5, 0.8333, 0.3572], ["H", 0.5, 0.3333, 0.3572], ["H", 0.6667, 0.6667, 0.3572], ["H", 0.8333, 0.0, 0.3572], ["H", 0.6667, 0.1667, 0.3572], ["H", 0.8333, 0.5, 0.3572], ["H", 0.0, 0.8333, 0.3572], ["H", 0.0, 0.3333, 0.3572], ["Si", 0.9997, 0.5012, 0.9992], ["Si", 0.1666, 0.8337, 0.9997], ["Si", 0.9943, 0.9945, 0.9982], ["Si", 0.1629, 0.3312, 0.0012], ["Si", 0.3304, 0.6651, 0.9997], ["Si", 0.3277, 0.1633, 0.0011], ["Si", 0.4973, 0.4964, 0.9996], ["Si", 0.6651, 0.831, 1.0], ["Si", 0.4966, 0.9971, 0.0017], ["Si", 0.6621, 0.3256, 0.9994], ["Si", 0.8289, 0.6619, 0.9989], ["Si", 0.8333, 0.1651, 0.9988], ["C", 0.1663, 0.6669, 0.0142], ["C", 0.3312, 0.9985, 0.0151], ["C", 0.1611, 0.1622, 0.0144], ["C", 0.3331, 0.4997, 0.0139], ["C", 0.4983, 0.8302, 0.014], ["C", 0.4974, 0.3312, 0.014], ["C", 0.6641, 0.6638, 0.0136], ["C", 0.8305, 0.9971, 0.014], ["C", 0.6652, 0.1628, 0.0142], ["C", 0.8297, 0.4965, 0.0132], ["C", 0.9967, 0.8291, 0.013], ["C", 0.9971, 0.3336, 0.0144], ["Si", 0.1667, 0.6666, 0.0573], ["Si", 0.3327, 0.9995, 0.0578], ["Si", 0.165, 0.1652, 0.0574], ["Si", 0.3336, 0.5002, 0.0574], ["Si", 0.4998, 0.8326, 0.0575], ["Si", 0.4996, 0.3332, 0.0573], ["Si", 0.6663, 0.6661, 0.0572], ["Si", 0.833, 0.9997, 0.0571], ["Si", 0.6669, 0.1663, 0.0574], ["Si", 0.8327, 0.4994, 0.0569], ["Si", 0.9992, 0.8325, 0.0569], ["Si", 0.9991, 0.3333, 0.0572], ["C", 0.1667, 0.5, 0.0718], ["C", 0.3333, 0.8333, 0.0718], ["C", 0.1667, 1.0, 0.0718], ["C", 0.3333, 0.3333, 0.0718], ["C", 0.5, 0.6667, 0.0718], ["C", 0.5, 0.1667, 0.0718], ["C", 0.6667, 0.5, 0.0718], ["C", 0.8333, 0.8333, 0.0718], ["C", 0.6667, 1.0, 0.0718], ["C", 0.8333, 0.3333, 0.0718], ["C", 0.0, 0.6667, 0.0718], ["C", 0.0, 0.1667, 0.0718], ["Si", 0.1667, 0.5, 0.1151], ["Si", 0.3333, 0.8333, 0.1151], ["Si", 0.1667, 1.0, 0.1151], ["Si", 0.3333, 0.3333, 0.1151], ["Si", 0.5, 0.6667, 0.1151], ["Si", 0.5, 0.1667, 0.1151], ["Si", 0.6667, 0.5, 0.1151], ["Si", 0.8333, 0.8333, 0.1151], ["Si", 0.6667, 1.0, 0.1151], ["Si", 0.8333, 0.3333, 0.1151], ["Si", 0.0, 0.6667, 0.1151], ["Si", 0.0, 0.1667, 0.1151], ["C", 0.1667, 0.6667, 0.1295], ["C", 0.3333, 0.0, 0.1295], ["C", 0.1667, 0.1667, 0.1295], ["C", 0.3333, 0.5, 0.1295], ["C", 0.5, 0.8333, 0.1295], ["C", 0.5, 0.3333, 0.1295], ["C", 0.6667, 0.6667, 0.1295], ["C", 0.8333, 0.0, 0.1295], ["C", 0.6667, 0.1667, 0.1295], ["C", 0.8333, 0.5, 0.1295], ["C", 0.0, 0.8333, 0.1295], ["C", 0.0, 0.3333, 0.1295], ["Si", 0.1667, 0.6667, 0.1726], ["Si", 0.3333, 0.0, 0.1726], ["Si", 0.1667, 0.1667, 0.1726], ["Si", 0.3333, 0.5, 0.1726], ["Si", 0.5, 0.8333, 0.1726], ["Si", 0.5, 0.3333, 0.1726], ["Si", 0.6667, 0.6667, 0.1726], ["Si", 0.8333, 0.0, 0.1726], ["Si", 0.6667, 0.1667, 0.1726], ["Si", 0.8333, 0.5, 0.1726], ["Si", 0.0, 0.8333, 0.1726], ["Si", 0.0, 0.3333, 0.1726], ["C", 1.0, 0.5, 0.1869], ["C", 0.1667, 0.8333, 0.1869], ["C", 0.0, 0.0, 0.1869], ["C", 0.1667, 0.3333, 0.1869], ["C", 0.3333, 0.6667, 0.1869], ["C", 0.3333, 0.1667, 0.1869], ["C", 0.5, 0.5, 0.1869], ["C", 0.6667, 0.8333, 0.1869], ["C", 0.5, 1.0, 0.1869], ["C", 0.6667, 0.3333, 0.1869], ["C", 0.8333, 0.6667, 0.1869], ["C", 0.8333, 0.1667, 0.1869], ["Si", 1.0, 0.5, 0.2301], ["Si", 0.1667, 0.8333, 0.2301], ["Si", 0.0, 0.0, 0.2301], ["Si", 0.1667, 0.3333, 0.2301], ["Si", 0.3333, 0.6667, 0.2301], ["Si", 0.3333, 0.1667, 0.2301], ["Si", 0.5, 0.5, 0.2301], ["Si", 0.6667, 0.8333, 0.2301], ["Si", 0.5, 1.0, 0.2301], ["Si", 0.6667, 0.3333, 0.2301], ["Si", 0.8333, 0.6667, 0.2301], ["Si", 0.8333, 0.1667, 0.2301], ["C", 0.1667, 0.6667, 0.2446], ["C", 0.3333, 0.0, 0.2446], ["C", 0.1667, 0.1667, 0.2446], ["C", 0.3333, 0.5, 0.2446], ["C", 0.5, 0.8333, 0.2446], ["C", 0.5, 0.3333, 0.2446], ["C", 0.6667, 0.6667, 0.2446], ["C", 0.8333, 0.0, 0.2446], ["C", 0.6667, 0.1667, 0.2446], ["C", 0.8333, 0.5, 0.2446], ["C", 0.0, 0.8333, 0.2446], ["C", 0.0, 0.3333, 0.2446], ["H", 0.1667, 0.6667, 0.269], ["H", 0.3333, 0.0, 0.269], ["H", 0.1667, 0.1667, 0.269], ["H", 0.3333, 0.5, 0.269], ["H", 0.5, 0.8333, 0.269], ["H", 0.5, 0.3333, 0.269], ["H", 0.6667, 0.6667, 0.269], ["H", 0.8333, 0.0, 0.269], ["H", 0.6667, 0.1667, 0.269], ["H", 0.8333, 0.5, 0.269], ["H", 0.0, 0.8333, 0.269], ["H", 0.0, 0.3333, 0.269], ["N", 0.3282, 0.3818, 0.7306], ["Ta", 0.0949, 0.8829, 0.8685], ["O", 0.2028, 0.539, 0.8406], ["Hf", 0.3393, 0.4862, 0.6912], ["O", 0.799, 0.4353, 0.9112], ["Hf", 0.3949, 0.0458, 0.6922], ["N", 0.8438, 0.1667, 0.9596], ["O", 0.9908, 0.2123, 0.7339], ["N", 0.6507, 0.3113, 0.96], ["O", 0.1573, 0.5238, 0.91], ["O", 0.3475, 0.1624, 0.6634], ["O", 0.9053, 0.7119, 0.8429], ["Ta", 0.8465, 0.0147, 0.7477], ["O", 0.5317, 0.1054, 0.8367], ["N", 0.6759, 0.3519, 0.6648], ["N", 0.9116, 0.2075, 0.8984], ["Hf", 0.5839, 0.6843, 0.874], ["Hf", 0.9896, 0.3078, 0.6929], ["N", 0.2297, 0.8632, 0.8378], ["N", 0.5101, 0.1888, 0.728], ["O", 0.1756, 0.8395, 0.9621], ["O", 0.3728, 0.64, 0.7753], ["N", 0.9757, 0.9817, 0.9588], ["O", 0.3205, 0.1982, 0.8334], ["O", 0.6452, 0.6141, 0.8032], ["O", 0.0122, 0.6721, 0.7164], ["O", 0.0244, 0.9717, 0.8387], ["O", 0.2135, 0.0455, 0.7175], ["Hf", 0.0824, 0.3908, 0.873], ["O", 0.3326, 0.6678, 0.9611], ["O", 0.51, 0.5234, 0.6646], ["N", 0.6802, 0.0459, 0.7333], ["O", 0.1689, 0.5123, 0.7154], ["O", 0.7032, 0.8874, 0.9014], ["Hf", 0.2724, 0.7054, 0.8142], ["O", 0.1085, 0.5763, 0.7784], ["O", 0.8496, 0.3768, 0.7207], ["O", 0.4983, 0.4933, 0.9604], ["Ta", 0.8048, 0.4913, 0.6895], ["N", 0.9334, 0.014, 0.7863], ["Hf", 0.3463, 0.2135, 0.7477], ["Ta", 0.6354, 0.4499, 0.9338], ["O", 0.8426, 0.6749, 0.6651], ["O", 0.2179, 0.0613, 0.7798], ["N", 0.7067, 0.6218, 0.8992], ["O", 0.9926, 0.499, 0.6659], ["Ta", 0.1964, 0.7027, 0.6942], ["O", 0.4608, 0.8076, 0.8452], ["Hf", 0.8762, 0.044, 0.8684], ["Ta", 0.6837, 0.2189, 0.7477], ["Hf", 0.337, 0.2622, 0.8787], ["O", 0.4878, 0.9877, 0.9639], ["O", 0.0102, 0.5244, 0.9622], ["Ta", 0.9441, 0.5678, 0.7603], ["O", 0.4914, 0.2614, 0.7857], ["O", 0.77, 0.1135, 0.8404], ["N", 0.485, 0.3028, 0.9109], ["Hf", 0.1207, 0.1463, 0.8097], ["O", 0.4604, 0.661, 0.9088], ["N", 0.1654, 0.3347, 0.9627], ["N", 0.7994, 0.4002, 0.7791], ["N", 0.1623, 0.339, 0.667], ["Hf", 0.5011, 0.42, 0.815], ["O", 0.7256, 0.8486, 0.8411], ["O", 0.9039, 0.4137, 0.8534], ["O", 0.7048, 0.5479, 0.7163], ["O", 0.9352, 0.7169, 0.7786], ["Hf", 0.8398, 0.7972, 0.8078], ["O", 0.0555, 0.2231, 0.845], ["Hf", 0.6812, 0.7137, 0.6971], ["O", 0.3163, 0.6579, 0.6647], ["O", 0.8456, 0.1783, 0.6639], ["Hf", 0.0387, 0.8952, 0.6971], ["Hf", 0.4876, 0.8334, 0.748], ["O", 0.0099, 0.995, 0.6635], ["Hf", 0.137, 0.6813, 0.9316], ["N", 0.2069, 0.3124, 0.9011], ["Hf", 0.363, 0.042, 0.8066], ["Hf", 0.4009, 0.0828, 0.9323], ["Hf", 0.5245, 0.8653, 0.9309], ["Hf", 0.8228, 0.5444, 0.8718], ["O", 0.025, 0.7106, 0.8948], ["N", 0.3336, 0.8326, 0.9113], ["N", 0.3374, 0.844, 0.7182], ["Hf", 0.0218, 0.1717, 0.9365], ["O", 0.5026, 0.6869, 0.7166], ["O", 0.9674, 0.9438, 0.8958], ["O", 0.6604, 0.8226, 0.9614], ["O", 0.4532, 0.477, 0.8562], ["O", 0.8086, 0.6554, 0.9603], ["Hf", 0.6213, 0.95, 0.8141], ["Hf", 0.8212, 0.8206, 0.9322], ["O", 0.267, 0.3446, 0.7911], ["O", 0.5074, 0.0062, 0.6627], ["Hf", 0.7414, 0.2853, 0.8236], ["O", 0.6777, 0.8295, 0.6628], ["N", 0.2699, 0.0347, 0.8893], ["Hf", 0.227, 0.454, 0.7591], ["N", 0.1761, 0.8397, 0.6673], ["N", 0.8573, 0.8769, 0.7209], ["O", 0.3219, 0.1522, 0.964], ["O", 0.6564, 0.4056, 0.8411], ["Hf", 0.3057, 0.4789, 0.933], ["O", 0.6911, 0.1378, 0.7882], ["Hf", 0.4154, 0.9489, 0.8728], ["N", 0.5782, 0.0709, 0.9068], ["O", 0.6659, 0.8673, 0.7756], ["N", 0.4218, 0.9015, 0.7876], ["Hf", 0.7648, 0.2365, 0.9258]]}, "definitions": "The barrier for holes is the channel's valence edge less the insulator's, and that for electrons is the insulator's conduction edge less the channel's. By our own rule, the glass's valence edge passes over one filled level for every 20 anions, which in oxides usually puts it 0.2 to 0.7 eV under the highest, and with nitrogen can put it further. Its conduction edge passes over up to as many empty levels that are spread over fewer than ten atoms.", "run_times": ["r²SCAN and HSE06 on the channel's crystal (8 atoms): 8 s on 16 vCPUs (Intel Xeon).", "melt, quench and vibrations of the glass with PET-MAD, 6 runs (99 atoms): 2,297 to 2,352 s each on 4 vCPUs (AMD EPYC).", "r²SCAN relaxation of the glass in the DFT code, 6 runs (99 atoms): 277 to 513 s each on 16 vCPUs (Intel Xeon).", "levels of the glass in the DFT code, once with HSE06 and twice with dielectric-dependent PBE0, 6 runs (99 atoms): 551 to 1,464 s each on 16 vCPUs (Intel Xeon).", "melt and quench of the insulator on the channel with PET-MAD, 10 runs (277 atoms): 806 to 3,951 s each on 16 vCPUs (AMD EPYC, Intel Xeon).", "r²SCAN relaxation of the stack in the DFT code, 10 runs (373 atoms): 247 to 814 s each on 16 vCPUs (Intel Xeon)."]}